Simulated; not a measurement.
{"series": "Cu through openings in monolayer 1T-PtSe₂", "what_changes": "the opening", "about": "These values are gathered from the members' own records, and the series may have further members that aren't given here. A pair of members is compared in the methods that have both. The methods disagree on it if two put it in opposite orders, each by more than any stated margin, and it's otherwise too close to tell if one is within that margin. Signs are counted likewise. A percentage is null where the mean size is within the margin. Agreement between methods doesn't show that they're right.", "quantities": [{"quantity": "the barrier for one neutral atom to pass through, from where it lands on the upper face (0 where it falls into the opening; a low one can hide a deep trap, as it leaves out the energy to get away), in eV", "methods_and_checks": ["Plane-wave PAW DFT in our DFT code, on a neutral, free-standing sheet. r²SCAN+rVV10 (in TaS₂ and NbS₂, rev-vdW-DF2) relaxed the minima and paths, which the learned potential PET-MAD-S 1.6 proposed, and the other functionals are single points at its structures. The barriers are unchecked, as we found no measured one for a metal's passage through a known opening. Against related measurements, mostly on supported sheets or bulk crystals, r²SCAN+rVV10 missed two of our marks. Taking a top under the free atom's energy plus 0.3 eV as passable, it gave 4 of 5 reported outcomes (3 of them inferred with DFT's help), but not the only one that was blocked, Au at bilayer silica. For K on graphene it gave a binding 46% (0.46 eV) stronger, and a height just over 7% lower, than those on graphite, against marks of 25% and 7%. It met our marks on 6 bond lengths in graphene's holes (1.2% off on average; 4 are EXAFS fits of N-doped carbon powders) and on adatoms' sites and magnetism (5 of 6 right, but not Co's site). The search can miss a lower path or minimum. A second one, with other random starts and twice the effort, moved 5 of 58 random cases' barriers by over 0.1 eV: one down by 0.4 eV (53%), and four up by 8 to 14%. Another learned potential led DFT to a barrier over 0.1 eV lower in 2 of 27 (by 4 to 5%), and to such a deeper minimum in 1 of 28 (by 7% of its binding). Cells about twice as large moved 10 barriers by 0.05 eV on average (1.5% of their mean, but 45% of the smallest), and their binding energies by up to 7%, though the cases that depend most on the k-mesh weren't among them. In 4 cases VASP, on the same structures, differed by up to 0.02 eV in the barrier (at most 8%) and up to 0.13 eV in the binding energy (29% of that one)."], "members": [{"member": "no defect", "r²SCAN+rVV10": 1.2, "HSE06+rVV10": 1.53, "rev-vdW-DF2": 1.26, "RPBE": 1.38}, {"member": "one Pt vacancy", "note": "A trap lies on the path, out of which the atom has to climb about 2.1 eV in r²SCAN+rVV10, more than the barrier from above. A negative barrier means that those single points put the top's structure under the landing's, so that they show no barrier at that structure. In r²SCAN+rVV10 the opening holds the atom 3.4 eV more tightly than the perfect sheet does, so getting away costs more than passing. The finer k-mesh moved r²SCAN+rVV10's binding energy from 5.24 to 5.50 eV, so it probably depends on the cell's size too. The finer k-mesh moved r²SCAN+rVV10's barrier from 0.04 to -0.18 eV, so it probably depends on the cell's size too. On that mesh the guest leaves a band partly filled, which at this coverage costs an energy that a lone atom wouldn't pay.", "r²SCAN+rVV10": -0.18, "HSE06+rVV10": -0.31, "rev-vdW-DF2": -0.12, "RPBE": -0.13}, {"member": "one Se vacancy in the upper face", "note": "The highest hop stays outside the sheet, on one face, so the crossing itself is easier than the barrier.", "r²SCAN+rVV10": 1.71, "HSE06+rVV10": 1.61, "rev-vdW-DF2": 1.49, "RPBE": 1.31}, {"member": "two Se vacancies, one in each face and as close as they can be", "note": "In r²SCAN+rVV10 the opening holds the atom 2.0 eV more tightly than the perfect sheet does, so getting away costs more than passing. The finer k-mesh moved r²SCAN+rVV10's barrier from 0.75 to 0.89 eV, so it probably depends on the cell's size too.", "r²SCAN+rVV10": 0.89, "HSE06+rVV10": 1.01, "rev-vdW-DF2": 0.99, "RPBE": 1.03}], "agreement": {"margin": 0.1, "all methods": {"on_each_member's_sign": {"agree": 4, "disagree": 0}, "on_each_pair's_order": {"agree": 5, "disagree": 0, "too_close_to_tell": 1}}, "HSE06+rVV10 against r²SCAN+rVV10": {"on_each_member's_sign": {"agree": 4, "disagree": 0}, "on_each_pair's_order": {"agree": 5, "disagree": 0, "too_close_to_tell": 1}, "mean_difference": 0.055, "mean_absolute_difference_as_percent_of_the_mean_size": 17.1, "mean_absolute_difference_in_changes_between_members_as_percent_of_their_mean_size": 26.8}, "rev-vdW-DF2 against r²SCAN+rVV10": {"on_each_member's_sign": {"agree": 4, "disagree": 0}, "on_each_pair's_order": {"agree": 6, "disagree": 0}, "mean_difference": 0.0, "mean_absolute_difference_as_percent_of_the_mean_size": 11.1, "mean_absolute_difference_in_changes_between_members_as_percent_of_their_mean_size": 16.1}, "RPBE against r²SCAN+rVV10": {"on_each_member's_sign": {"agree": 4, "disagree": 0}, "on_each_pair's_order": {"agree": 5, "disagree": 0, "too_close_to_tell": 1}, "mean_difference": -0.0075, "mean_absolute_difference_as_percent_of_the_mean_size": 19.3, "mean_absolute_difference_in_changes_between_members_as_percent_of_their_mean_size": 30.6}}}, {"quantity": "the atom's binding energy in the deepest minimum that was found at the opening with the sheet's atoms in their places, from the free atom (positive where it binds), in eV", "methods_and_checks": ["Plane-wave PAW DFT in our DFT code, on a neutral, free-standing sheet. r²SCAN+rVV10 (in TaS₂ and NbS₂, rev-vdW-DF2) relaxed the minima and paths, which the learned potential PET-MAD-S 1.6 proposed, and the other functionals are single points at its structures. The barriers are unchecked, as we found no measured one for a metal's passage through a known opening. Against related measurements, mostly on supported sheets or bulk crystals, r²SCAN+rVV10 missed two of our marks. Taking a top under the free atom's energy plus 0.3 eV as passable, it gave 4 of 5 reported outcomes (3 of them inferred with DFT's help), but not the only one that was blocked, Au at bilayer silica. For K on graphene it gave a binding 46% (0.46 eV) stronger, and a height just over 7% lower, than those on graphite, against marks of 25% and 7%. It met our marks on 6 bond lengths in graphene's holes (1.2% off on average; 4 are EXAFS fits of N-doped carbon powders) and on adatoms' sites and magnetism (5 of 6 right, but not Co's site). The search can miss a lower path or minimum. A second one, with other random starts and twice the effort, moved 5 of 58 random cases' barriers by over 0.1 eV: one down by 0.4 eV (53%), and four up by 8 to 14%. Another learned potential led DFT to a barrier over 0.1 eV lower in 2 of 27 (by 4 to 5%), and to such a deeper minimum in 1 of 28 (by 7% of its binding). Cells about twice as large moved 10 barriers by 0.05 eV on average (1.5% of their mean, but 45% of the smallest), and their binding energies by up to 7%, though the cases that depend most on the k-mesh weren't among them. In 4 cases VASP, on the same structures, differed by up to 0.02 eV in the barrier (at most 8%) and up to 0.13 eV in the binding energy (29% of that one)."], "members": [{"member": "no defect", "r²SCAN+rVV10": 2.19, "HSE06+rVV10": 1.75, "rev-vdW-DF2": 1.76, "RPBE": 1.23}, {"member": "one Pt vacancy", "note": "The finer k-mesh moved r²SCAN+rVV10's binding energy from 5.24 to 5.50 eV, so it probably depends on the cell's size too. The finer k-mesh moved r²SCAN+rVV10's barrier from 0.04 to -0.18 eV, so it probably depends on the cell's size too. On that mesh the guest leaves a band partly filled, which at this coverage costs an energy that a lone atom wouldn't pay.", "HSE06+rVV10": 4.84, "rev-vdW-DF2": 4.61, "RPBE": 4.01}, {"member": "one Se vacancy in the upper face", "r²SCAN+rVV10": 3.77, "HSE06+rVV10": 3.33, "rev-vdW-DF2": 3.22, "RPBE": 2.52}, {"member": "two Se vacancies, one in each face and as close as they can be", "note": "The finer k-mesh moved r²SCAN+rVV10's barrier from 0.75 to 0.89 eV, so it probably depends on the cell's size too.", "r²SCAN+rVV10": 4.08, "HSE06+rVV10": 3.65, "rev-vdW-DF2": 3.48, "RPBE": 2.79}]}]}